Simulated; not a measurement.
{"formula": "ScZr4Zn", "space_group": "C2/c", "property": "optical response and colour of a metal", "method": {"name": "r²SCAN", "program": "dft", "known_error": "In our tests on 21 metals, its reflectance near 633 nm missed the measured one by 4 percentage points in the median, but by 19 to 28 in copper, TiN and AuAl₂, and in an earlier test by 38 in VN."}, "notes": ["The spectrum is that of independent particles, without local fields or spin–orbit coupling. The free electrons' damping isn't calculated, but taken as 0.1 eV. The transitions between bands are smeared by 0.1 eV, and their lifetimes, which would smooth peaks and dips, are left out.", "A reflectance is a flat surface's at normal incidence, and the colour is that of its mirror reflection in daylight. They and ε are means over polarisations. The film is free-standing and has that mean ε, and the sunlight is AM1.5G. The sphere is far smaller than the wavelength, and a value for a range is a mean over photon energy.", "The lowest plasmon is taken as the first energy at which ε₁ rises through zero with an ε₂ under 2, or under 5 if that zero is sharp. The strongest peak of energy loss can lie far higher. Over 8 eV ε₁ often grazes zero, so the plasmon can be many eV wide, and another zero could have counted. Its energy hasn't been tested against measurement."], "structure": {"cell": {"a": 9.083, "b": 5.863, "c": 10.465, "beta": 110.68}, "sites": [["Sc", "4c", 0.25, 0.25, 0], ["Zr", "8f", 0.0716, 0.2382, 0.4525], ["Zr", "8f", 0.1913, 0.5104, 0.2429], ["Zn", "4e", 0, 0.884, 0.25]], "relaxed_in": "r²SCAN", "starting_structure": "a calculated one from the Alexandria database"}, "values": {"unscreened_plasma_energy_of_free_electrons_eV": 2.24, "least_unscreened_plasma_energy_over_polarisations_eV": 2.12, "polarisation_of_plasmon_and_onset": "none, as they are those of the mean ε", "lowest_plasmon_eV": 15.63, "interband_onset_eV": null, "reflectance_percent": {"450 nm": 55, "550 nm": 58, "633 nm": 61, "650 nm": 61}, "permittivity_at_633_nm": {"ε1": -5.4, "ε2": 23}, "interband_ε2": {"0.5 eV": 85, "0.75 eV": 71, "1 eV": 55, "1.25 eV": 43, "1.5 eV": 33, "2 eV": 23, "3 eV": 15, "5 eV": 6.7}, "plasmonic_quality_−ε1/ε2_at_633_nm": 0.23, "colour_CIELAB": {"L*": 81, "a*": 1, "b*": 3, "C*": 3}, "sunlight_absorbed_by_an_opaque_piece_percent": 37, "daylight_through_a_10_nm_film_percent": 21, "width_of_hyperbolic_range_eV": 0.0, "absorption_of_a_small_sphere_in_water_um2_per_um3": {"400 to 700 nm": 15, "700 to 1350 nm": 4.0}, "mean_interband_ε2_from_800_to_2500_nm": 55}, "ground_state": {"method": "r²SCAN", "program": "dft", "energy_above_hull_meV_per_atom": 107, "magnetic_order": "none"}, "notes_on_the_results": {"notes": ["The free electrons' plasma energy is 2.24 eV (2.3 at 50° from a, 2.3 along b and 2.1 at 29° from c). The mean ε₁ first rises through zero at 0.23 eV, but with an ε₂ of 160 that is too damped to count as a plasmon. The lowest zero that is sharp, or has little loss, is the plasmon at 15.63 eV.", "The mean ε₂ of the transitions between bands is already over 1 at 0.3 eV, the lowest energy that is looked at, so no onset is given. A clear window, in which it stays under 1 just above the plasmon, is looked for only where the plasmon lies under 5 eV.", "At 633 nm, depending on the polarisation, the reflectance runs from 57 to 65%, a contrast of 8 points.", "The absorption of a small sphere of it in water has no strong, clear peak between 0.5 and 5 eV, but rises to 80 μm² per μm³ by 5 eV. The sphere's plasmon needs ε₁ near −3.5 and a small ε₂.", "From 0.76 eV to 1.11 eV, ε₁ is negative for one polarisation and positive for another. But to count as hyperbolic it has to be larger in size than ε₂ in both, and no such range is 0.05 eV wide. Within that stretch it comes nearest at 0.88 eV, where ε is −8.4 + 63i nearly perpendicular to the bc plane and 9.2 + 75i along b."]}, "run_times": {"this_property": ["r²SCAN single point with independent-particle optics (12 atoms, 256 k-points, 196 bands, k·p interpolation between the k-points): 82 s on 16 vCPUs (Intel Xeon)."]}}